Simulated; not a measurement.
{"formula": "CuScSn2Se5", "space_group": "Cmc2_1", "property": "electric field gradients and quadrupole couplings", "method": {"name": "r²SCAN+rVV10", "program": "dft", "known_error": "In our tests on 74 crystals, 83 quadrupole couplings of various elements lay typically 10% from the measured ones, and within 25% four times in five, though small ones can be far off."}, "notes": ["The gradients are for atoms at rest. Vzz is the tensor's principal value of largest size. A coupling is the size of eQVzz/h, for the isotope's tabulated quadrupole moment Q (Stone, IAEA, INDC(NDS)-0833, 2021). A site's number counts its element's sites in the structure's order.", "Spin–orbit coupling is left out, which can move the gradients at and beside Sn. In our tests it moved some heavy elements' by next to nothing, and Bi's in Bi₂Se₃ by over half."], "caution": "Some of these results are doubtful; see the notes after them.", "values": {"sites": {"Cu": {"Vzz_1e21_V_per_m2": -2.05, "asymmetry": 0.58, "Vzz_axis": "at 27° to its shortest bond (to Se)", "isotope": "63Cu", "quadrupole_coupling_size_MHz": 10.9, "highest_NQR_line_MHz": 5.74}, "Sc": {"Vzz_1e21_V_per_m2": 0.26, "asymmetry": 0.58, "isotope": "45Sc", "quadrupole_coupling_size_MHz": 1.38, "highest_NQR_line_MHz": 0.285}, "Sn1": {"Vzz_1e21_V_per_m2": 8.22, "asymmetry": 0.77}, "Sn2": {"Vzz_1e21_V_per_m2": 5.18, "asymmetry": 0.3}, "Se1": {"Vzz_1e21_V_per_m2": 17.2, "asymmetry": 0.84}, "Se2": {"Vzz_1e21_V_per_m2": -19.5, "asymmetry": 0.57}, "Se3": {"Vzz_1e21_V_per_m2": 17.0, "asymmetry": 0.26}, "Se4": {"Vzz_1e21_V_per_m2": 12.4, "asymmetry": 0.26}, "Se5": {"Vzz_1e21_V_per_m2": -13.5, "asymmetry": 0.06}}}, "structure": {"cell": {"a": 3.847, "b": 18.144, "c": 12.589}, "sites": [["Cu", "4a", 0, 0.0729, 0], ["Sc", "4a", 0, 0.3014, 0.436], ["Sn", "4a", 0, 0.3583, 0.7876], ["Sn", "4a", 0, 0.407, 0.1867], ["Se", "4a", 0, 0.0114, 0.1647], ["Se", "4a", 0, 0.152, 0.4397], ["Se", "4a", 0, 0.2068, 0.7805], ["Se", "4a", 0, 0.192, 0.0814], ["Se", "4a", 0, 0.4514, 0.3962]], "relaxed_in": "r²SCAN+rVV10", "starting_structure": "a calculated one from the Alexandria database"}, "ground_state": {"method": "r²SCAN+rVV10", "program": "dft", "energy_above_hull_meV_per_atom": 117, "magnetic_order": "none"}, "notes_on_the_results": {"notes": ["By Löwdin's projections, Cu's d orbitals hold 9.66 electrons, and dxy + dx²−y² − (dxz + dyz)/2 − dz² is −0.05, with z along the axis of Vzz. These counts move charge from anions to cations, so they compare only between sites with like neighbours, and to about 0.03 electron. A positive imbalance makes Vzz more positive, but uneven p orbitals, which aren't counted, often outweigh it.", "At Sc, Sn1, Sn2, Se1, Se2, Se3, Se4 and Se5, a coarser mesh of k-points may change the gradient by up to a quarter, or by 0.04 × 10²¹ V/m² where it is small.", "Where the asymmetry is near 1, Vzz's sign and axis say little.", "The remaining notes are on the crystal's structure and ground state.", "The crystal's relaxation moved far from the starting structure."]}, "run_times": {"this_property": ["r²SCAN+rVV10 single point with electric field gradients, 2 runs (18 atoms): 41 s (540 k-points) and 61 s (240 k-points) on 16 vCPUs.", "r²SCAN+rVV10 single point (18 atoms, 240 k-points): 68 s on 16 vCPUs (Intel Xeon).", "Together these used 45 vCPU-minutes."]}}